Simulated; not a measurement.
{"formula": "C11H11NO6", "space_group": "P-1", "property": "Bader charges", "method": {"name": "r²SCAN+rVV10, with Bader's analysis of the density", "program": "our DFT code", "known_error": "In our tests on over 100 crystals, our DFT code's and VASP's mean charges of an element differed by 0.01 e in the median, and by about 0.3 e at most, in perchlorates, where our DFT code's match a calculation with all the electrons."}, "notes": ["Sites are numbered by element in the order of the structure's list, and are given only where an element's atoms differ by 0.05 e or more.", "A Bader charge is not an oxidation state: in a salt it's usually smaller, and in an alloy it also counts how the atoms share the space.", "Our own script averages the atoms' charges, and gives any maximum of the density on a bond between two like atoms of a non-metal or metalloid to those atoms.", "The remaining notes are on the crystal's structure and ground state.", "In a crystal of molecules, the gap in r²SCAN+rVV10 was typically 35 to 45% narrower than by G₀W₀ in our tests."], "structure": {"cell": {"a": 6.467, "b": 7.377, "c": 11.648, "alpha": 78.34, "beta": 77.59, "gamma": 76.06}, "sites": [["C", "2i", 0.0043, 0.1297, 0.2605], ["C", "2i", 0.0537, 0.36, 0.7576], ["C", "2i", 0.0516, 0.8827, 0.8463], ["C", "2i", 0.082, 0.7549, 0.5463], ["C", "2i", 0.1503, 0.7778, 0.6526], ["C", "2i", 0.2548, 0.3436, 0.9], ["C", "2i", 0.2608, 0.8032, 0.8671], ["C", "2i", 0.2785, 0.2637, 0.7073], ["C", "2i", 0.362, 0.7055, 0.6747], ["C", "2i", 0.4083, 0.2418, 0.8065], ["C", "2i", 0.4183, 0.7163, 0.7803], ["H", "2i", 0.0686, 0.0463, 0.088], ["H", "2i", 0.0771, 0.5241, 0.0835], ["H", "2i", 0.1658, 0.6452, 0.4053], ["H", "2i", 0.2148, 0.0848, 0.3566], ["H", "2i", 0.2737, 0.1312, 0.6812], ["H", "2i", 0.3369, 0.3536, 0.626], ["H", "2i", 0.4561, 0.743, 0.9796], ["H", "2i", 0.4185, 0.3419, 0.2034], ["H", "2i", 0.46, 0.0945, 0.8457], ["H", "2i", 0.4827, 0.6387, 0.6074], ["H", "2i", 0.4461, 0.6995, 0.2208], ["O", "2i", 0.1045, 0.1827, 0.4741], ["O", "2i", 0.1109, 0.5983, 0.2855], ["O", "2i", 0.2068, 0.0543, 0.278], ["O", "2i", 0.2322, 0.6568, 0.4726], ["O", "2i", 0.2931, 0.3701, 0.9938], ["O", "2i", 0.3071, 0.8131, 0.9728], ["N", "2i", 0.0564, 0.402, 0.8672]], "relaxed_in": "r²SCAN+rVV10", "starting_structure": "a measured one from the Crystallography Open Database"}, "values": {"mean_charges_e": {"C": 0.51, "H": 0.29, "O": -1.23, "N": -1.35}, "charges_of_unlike_sites_e": {"C1": 0.6, "C2": 1.49, "C3": -0.01, "C4": 1.6, "C5": -0.01, "C6": 1.48, "C7": 0.54, "C8": -0.02, "C9": -0.04, "C10": -0.02, "C11": -0.02, "H1": 0.1, "H2": 0.53, "H3": 0.66, "H4": 0.64, "H5": 0.1, "H6": 0.1, "H7": 0.64, "H8": 0.08, "H9": 0.1, "H10": 0.09, "H11": 0.11}, "mean_basin_volumes_Å3": {"C": 8.2, "H": 4.5, "O": 17.1, "N": 13.3}}, "ground_state": {"method": "r²SCAN+rVV10", "program": "our DFT code", "energy_above_hull_meV_per_atom": 160, "magnetic_order": "none"}, "notes_on_the_results": {"notes": ["The remaining notes are on the crystal's structure and ground state.", "Its volume ends 6% smaller than in the measured structure from which it began. The calculation leaves out thermal and zero-point expansion."]}, "run_times": {"this_property": ["Our DFT code, r²SCAN+rVV10 single point with Bader charges (58 atoms, 90 k-points): 48 s on 16 vCPUs (Intel Xeon)."]}}